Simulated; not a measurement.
{"material": "amorphous Er₀.₅Mg₀.₅O₀.₉₁N₀.₂₃ on monolayer WSe₂", "family": "amorphous insulators on monolayer channels", "design": {"channel": "WSe2", "host": "Er", "guest": "Mg", "share": 0.5, "nitrogen": 0.2}, "what": "one cell of amorphous Er₀.₅Mg₀.₅O₀.₉₁N₀.₂₃", "formula": "Er26Mg26N12O47", "method": "Quenched from the melt with the learned potential PET-MAD, which also gave the vibrations, and relaxed with its cell in r²SCAN (our DFT code). The gap with vibrations is from one snapshot, so its difference from the gap at rest is noisy. A gap is at Γ. It passes over one filled level for every 20 anions, and up to as many empty ones that are spread over fewer than ten atoms. The optical permittivity is from r²SCAN in VASP.", "check_against_measurements": {"summary": "This method failed its check, against 20 barriers for holes by photoemission on MoS₂ and WS₂ of one or more layers. A change of insulator was 1.31 eV off (root mean square), where 0.5 was allowed and predicting no change gives 1.28. The values were 1.0 eV off, and the worst, one each of TiO₂ and ZnO, 2.5 eV. Three changes of channel on silica were 0.95 eV off, against 0.57. Six conduction edges by internal photoemission were from 0.4 eV too low to 1.4 eV too high. These figures are from before hydrogen was tethered to the anions in the melt. The channel's gap, which the barrier for electrons subtracts, is unchecked, as are the density, the permittivity and the bonds.", "properties": {}}, "known_limit": "Where our DFT code holds a lanthanide's 4f shell in the core, it uses pslibrary's PAW files with an added f projector. That projector was set by agreement with VASP, so a repeat in VASP isn't wholly independent.", "caveats": ["The learned potential treated Er as Y. DFT has Er with its 4f shell in the core, so the edges leave out any 4f levels.", "By our own rule, a cell is partly crystallised if its cations' strongest Bragg peak is over half a perfect crystal's. Glassy ones have 0.15 to 0.4 of it, and some lie between.", "The hybrid's gaps of these glasses can miss those of real films by about 2 eV either way. Silica's is 9.9 eV against a measured 8.9 (Afanas'ev and Stesmans, 2000)."], "quench_ps": 13.8, "partly_crystallised": false, "density_g_cm3": 6.537, "optical_permittivity_zz": 4.005, "gap_ev": {"r2scan": 2.682, "hse06": 3.37, "dielectric_dependent_pbe0": 4.085, "dielectric_dependent_pbe0_with_vibrations": 3.988}, "cations": {"Er": {"anions_around": 5.885, "median_bond_angstrom": 2.263}, "Mg": {"anions_around": 4.192, "median_bond_angstrom": 2.042}}, "largest_force_left_ev_angstrom": 0.035, "structure_from_learned_potential": {"lattice_angstrom": [[11.565, 0.0, 0.0], [0.0, 11.565, 0.0], [0.0, 0.0, 11.565]], "sites_fractional": [["O", 0.9497, 0.3459, 0.1267], ["Er", 0.8304, 0.2148, 0.2155], ["O", 0.6837, 0.3489, 0.8543], ["N", 0.8834, 0.5862, 0.0703], ["Er", 0.7007, 0.478, 0.6936], ["O", 0.6819, 0.0831, 0.9182], ["Er", 0.898, 0.352, 0.5139], ["O", 0.7587, 0.306, 0.6353], ["O", 0.6114, 0.0016, 0.4276], ["Er", 0.2639, 0.1126, 0.1321], ["O", 0.5512, 0.9293, 0.1778], ["Mg", 0.5434, 0.8373, 0.0315], ["O", 0.8443, 0.5385, 0.8102], ["Mg", 0.1447, 0.2551, 0.4465], ["O", 0.0069, 0.6671, 0.3741], ["O", 0.1698, 0.7402, 0.5626], ["O", 0.6645, 0.884, 0.7154], ["Mg", 0.1931, 0.004, 0.3533], ["Er", 0.8147, 0.6907, 0.4472], ["O", 0.0615, 0.9738, 0.5898], ["Mg", 0.6565, 0.4594, 0.2407], ["Er", 0.159, 0.6721, 0.7622], ["Er", 0.4594, 0.3317, 0.148], ["Mg", 0.3341, 0.7114, 0.4917], ["Mg", 0.5754, 0.9995, 0.8085], ["Mg", 0.6832, 0.9492, 0.2837], ["N", 0.8236, 0.2136, 0.4055], ["O", 0.3183, 0.548, 0.5369], ["Er", 0.3737, 0.1561, 0.5978], ["Er", 0.1356, 0.5587, 0.481], ["O", 0.027, 0.215, 0.5617], ["O", 0.8365, 0.5302, 0.5624], ["Mg", 0.3014, 0.009, 0.8596], ["N", 0.2123, 0.8534, 0.8046], ["O", 0.0522, 0.4067, 0.3875], ["Mg", 0.85, 0.6734, 0.9195], ["O", 0.9003, 0.7818, 0.5984], ["Mg", 0.0335, 0.8214, 0.4994], ["O", 0.1187, 0.4729, 0.9134], ["Er", 0.6657, 0.1658, 0.5331], ["O", 0.2008, 0.003, 0.9934], ["Er", 0.5165, 0.2639, 0.8384], ["Er", 0.2379, 0.9134, 0.6245], ["N", 0.4481, 0.9172, 0.9089], ["O", 0.2524, 0.9153, 0.2081], ["Mg", 0.5658, 0.6005, 0.4525], ["N", 0.9661, 0.2646, 0.832], ["Mg", 0.0528, 0.5962, 0.0151], ["Er", 0.9455, 0.5172, 0.2418], ["O", 0.4449, 0.21, 0.0], ["O", 0.9181, 0.9848, 0.8457], ["O", 0.4365, 0.1491, 0.2149], ["O", 0.2434, 0.0934, 0.7255], ["Er", 0.0543, 0.1198, 0.727], ["Mg", 0.9174, 0.6315, 0.6813], ["O", 0.2766, 0.2998, 0.5305], ["O", 0.6608, 0.7017, 0.5472], ["N", 0.3419, 0.9938, 0.4697], ["O", 0.27, 0.6852, 0.3282], ["O", 0.1999, 0.2788, 0.0466], ["N", 0.7828, 0.0375, 0.1591], ["O", 0.03, 0.9215, 0.3553], ["Mg", 0.2923, 0.6204, 0.0145], ["Er", 0.791, 0.19, 0.7908], ["Mg", 0.2761, 0.3886, 0.9304], ["O", 0.7707, 0.5624, 0.3065], ["Er", 0.5938, 0.1033, 0.0895], ["Er", 0.4175, 0.5382, 0.7053], ["Er", 0.1194, 0.7559, 0.2247], ["N", 0.6645, 0.3016, 0.1479], ["O", 0.1694, 0.7329, 0.032], ["O", 0.3768, 0.3772, 0.7917], ["Mg", 0.4646, 0.0861, 0.3681], ["O", 0.3825, 0.4762, 0.0408], ["O", 0.8277, 0.0705, 0.6282], ["Er", 0.0595, 0.879, 0.9355], ["Mg", 0.8377, 0.914, 0.6984], ["Er", 0.7716, 0.4256, 0.0071], ["Mg", 0.9073, 0.9238, 0.2265], ["O", 0.4039, 0.7728, 0.6437], ["N", 0.5433, 0.1358, 0.698], ["O", 0.9967, 0.7113, 0.8463], ["Mg", 0.5147, 0.5839, 0.9876], ["N", 0.421, 0.7158, 0.1001], ["O", 0.4829, 0.7437, 0.4134], ["O", 0.6432, 0.5405, 0.0856], ["O", 0.7859, 0.8168, 0.2989], ["O", 0.0596, 0.5329, 0.6571], ["O", 0.3211, 0.4028, 0.273], ["Er", 0.1516, 0.3528, 0.216], ["Er", 0.9406, 0.071, 0.4718], ["Er", 0.7479, 0.6979, 0.1442], ["Mg", 0.0019, 0.4355, 0.7893], ["N", 0.1536, 0.1681, 0.2898], ["O", 0.5707, 0.5967, 0.815], ["O", 0.119, 0.5527, 0.1721], ["O", 0.3235, 0.6292, 0.8461], ["N", 0.7148, 0.7886, 0.9701], ["O", 0.545, 0.476, 0.5749], ["Er", 0.5548, 0.8591, 0.5526], ["Er", 0.4129, 0.3928, 0.4467], ["O", 0.5162, 0.5044, 0.3168], ["Mg", 0.796, 0.9605, 0.9833], ["Er", 0.4127, 0.827, 0.265], ["Mg", 0.2969, 0.8561, 0.0347], ["Mg", 0.6391, 0.7524, 0.8143], ["Mg", 0.0438, 0.3086, 0.9821], ["Mg", 0.3717, 0.5696, 0.2368], ["Mg", 0.3788, 0.7894, 0.8106], ["O", 0.9752, 0.8403, 0.1041], ["O", 0.5001, 0.2254, 0.4588]]}, "structure_after_r2scan": {"lattice_angstrom": [[11.64, -0.018, 0.259], [-0.018, 11.435, -0.072], [0.259, -0.072, 11.267]], "sites_fractional": [["O", 0.9582, 0.3455, 0.1379], ["Er", 0.8341, 0.2097, 0.2102], ["O", 0.6771, 0.3515, 0.8525], ["N", 0.8785, 0.5798, 0.0724], ["Er", 0.698, 0.4793, 0.69], ["O", 0.6809, 0.0802, 0.9156], ["Er", 0.8987, 0.3502, 0.512], ["O", 0.7546, 0.3059, 0.6334], ["O", 0.6128, 0.0021, 0.4308], ["Er", 0.2694, 0.1211, 0.1294], ["O", 0.5455, 0.941, 0.1846], ["Mg", 0.5424, 0.8407, 0.0344], ["O", 0.8381, 0.5395, 0.8101], ["Mg", 0.1454, 0.2583, 0.4501], ["O", 0.0064, 0.669, 0.3792], ["O", 0.1691, 0.7425, 0.563], ["O", 0.6617, 0.8837, 0.7144], ["Mg", 0.1925, 0.0095, 0.3525], ["Er", 0.8166, 0.6907, 0.4501], ["O", 0.0608, 0.9767, 0.5869], ["Mg", 0.6645, 0.4447, 0.2422], ["Er", 0.1616, 0.6715, 0.7558], ["Er", 0.4608, 0.3425, 0.149], ["Mg", 0.3394, 0.71, 0.495], ["Mg", 0.5693, 0.9994, 0.8107], ["Mg", 0.6829, 0.9475, 0.2806], ["N", 0.8259, 0.212, 0.4024], ["O", 0.318, 0.5472, 0.5427], ["Er", 0.3712, 0.1568, 0.5983], ["Er", 0.141, 0.5628, 0.4715], ["O", 0.0214, 0.2159, 0.5649], ["O", 0.8364, 0.5287, 0.5594], ["Mg", 0.2946, 0.011, 0.8578], ["N", 0.2098, 0.8545, 0.8014], ["O", 0.0535, 0.4095, 0.3901], ["Mg", 0.8519, 0.6744, 0.9231], ["O", 0.8972, 0.7805, 0.603], ["Mg", 0.0323, 0.8208, 0.5002], ["O", 0.117, 0.47, 0.9114], ["Er", 0.6627, 0.1652, 0.5322], ["O", 0.1947, 0.0079, 0.9987], ["Er", 0.5135, 0.267, 0.8349], ["Er", 0.2339, 0.9164, 0.6198], ["N", 0.4398, 0.9182, 0.9153], ["O", 0.255, 0.9178, 0.2092], ["Mg", 0.5787, 0.5936, 0.4423], ["N", 0.9532, 0.268, 0.8403], ["Mg", 0.0529, 0.6054, 0.0132], ["Er", 0.9432, 0.517, 0.2416], ["O", 0.4501, 0.2123, 0.001], ["O", 0.9237, 0.9785, 0.846], ["O", 0.4365, 0.1644, 0.2175], ["O", 0.2335, 0.0956, 0.724], ["Er", 0.0461, 0.1154, 0.7298], ["Mg", 0.919, 0.6273, 0.6778], ["O", 0.2763, 0.2972, 0.5323], ["O", 0.6596, 0.6967, 0.5514], ["N", 0.3406, 0.9954, 0.4625], ["O", 0.2683, 0.6875, 0.3347], ["O", 0.2023, 0.2801, 0.0439], ["N", 0.7885, 0.0321, 0.1559], ["O", 0.0267, 0.9219, 0.3533], ["Mg", 0.2993, 0.6228, 0.0171], ["Er", 0.7852, 0.1946, 0.7888], ["Mg", 0.2747, 0.392, 0.9252], ["O", 0.7627, 0.5598, 0.3141], ["Er", 0.5947, 0.1139, 0.0912], ["Er", 0.4194, 0.5346, 0.704], ["Er", 0.121, 0.7577, 0.2266], ["N", 0.674, 0.2924, 0.1445], ["O", 0.1796, 0.7374, 0.0342], ["O", 0.3767, 0.3711, 0.7816], ["Mg", 0.469, 0.087, 0.3646], ["O", 0.3867, 0.4741, 0.0315], ["O", 0.8264, 0.0708, 0.6304], ["Er", 0.0639, 0.8783, 0.9389], ["Mg", 0.8346, 0.9148, 0.7017], ["Er", 0.7753, 0.4212, 0.9988], ["Mg", 0.9057, 0.9149, 0.2251], ["O", 0.4044, 0.7838, 0.6387], ["N", 0.5354, 0.1321, 0.6977], ["O", 0.0056, 0.7044, 0.8572], ["Mg", 0.5216, 0.5834, 0.9893], ["N", 0.428, 0.7141, 0.1081], ["O", 0.4895, 0.7362, 0.4056], ["O", 0.6425, 0.5286, 0.0852], ["O", 0.7793, 0.8101, 0.3003], ["O", 0.0602, 0.5339, 0.6513], ["O", 0.3167, 0.4128, 0.2764], ["Er", 0.1513, 0.357, 0.217], ["Er", 0.9405, 0.0729, 0.4707], ["Er", 0.7386, 0.6864, 0.1488], ["Mg", 0.0019, 0.4361, 0.7883], ["N", 0.158, 0.1733, 0.2888], ["O", 0.5681, 0.5948, 0.811], ["O", 0.1137, 0.5575, 0.1732], ["O", 0.32, 0.6292, 0.8412], ["N", 0.7124, 0.7842, 0.9726], ["O", 0.5473, 0.4717, 0.5697], ["Er", 0.5595, 0.855, 0.5514], ["Er", 0.4119, 0.3914, 0.4481], ["O", 0.5183, 0.4909, 0.3099], ["Mg", 0.7932, 0.9596, 0.9805], ["Er", 0.4088, 0.8343, 0.2724], ["Mg", 0.2987, 0.864, 0.0391], ["Mg", 0.6442, 0.7473, 0.8101], ["Mg", 0.0465, 0.3117, 0.9834], ["Mg", 0.3818, 0.5791, 0.2447], ["Mg", 0.3751, 0.792, 0.8086], ["O", 0.9827, 0.8217, 0.1087], ["O", 0.503, 0.2271, 0.4613]]}, "run_times": ["r²SCAN and HSE06 on the channel in our DFT code, 2 runs (3 to 12 atoms): 24 to 45 s each on 16 vCPUs (AMD EPYC, Intel Xeon).", "melt, quench and vibrations of the glass with PET-MAD, 6 runs (111 atoms): 1,550 to 1,617 s each on 4 vCPUs (AMD EPYC).", "r²SCAN relaxation of the glass in our DFT code, 6 runs (111 atoms): 179 to 303 s each on 16 vCPUs (AMD EPYC, Intel Xeon).", "levels of the glass in our DFT code, once with HSE06 and twice with dielectric-dependent PBE0, 6 runs (111 atoms): 250 to 359 s each on 16 vCPUs (AMD EPYC).", "melt and quench of the film with PET-MAD, 16 runs (144 atoms): 1,059 to 2,500 s each on 4 vCPUs (AMD EPYC, Intel Xeon).", "relaxation of the sheet on the film with PET-MAD and D3, 16 runs (180 atoms): 201 to 595 s each on 4 vCPUs (AMD EPYC, Intel Xeon).", "r²SCAN+rVV10 relaxation of the stack in our DFT code, 16 runs (180 atoms): 109 to 325 s each on 16 vCPUs (AMD EPYC, Intel Xeon)."]}